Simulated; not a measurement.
{"formula": "CaNi3Si2", "space_group": "C2/m", "property": "orbital make-up of the electronic states", "method": {"name": "r²SCAN, with Löwdin's projections of the states", "program": "our DFT code", "known_error": "In our tests on 61 crystals, our DFT code and VASP agreed within 0.05 eV on a centre and 1 point on a share nine times in ten, but another choice of orbitals often changes a share by 10 to 60% of itself, and typically moves a centre by 0.1 eV, or by 0.3 for an early metal's d and 0.7 for a metal's p."}, "notes": ["Our DFT code projects the states on free atoms' orbitals, made orthogonal by Löwdin's method, and our own script averages over energy, so counts and shares are approximate.", "A shell's centre is the mean energy of the middle 80% of its filled states, over all its element's atoms, and its marks are the means around their 10% and 90% points. Its count includes its share of the bonds, so a formally empty shell has one too.", "Energies are from the Fermi level, and states are counted down to −12 eV, or −17 for Si 3p. A shell may have gaps between its marks, so its centre is a mean and needn't be a level. Weight in a distant band can pull a mark far out, and the centre too.", "Densities of states are of both spins, and are converged to about 5%, except beside narrow peaks and in dips. Those at the Fermi level are averaged over about 0.1 eV, so beside a steep edge they take in its tail.", "The rest of the states lies in shells that aren't named, such as most elements' outer s, or in no orbital, as between the atoms. Most metals' empty p shells aren't projected on, so their neighbours' counts and shares take in part of that weight.", "The empty d shell of Ca is projected on for the shares, and not for the counts.", "The d shell of Ca is wide enough to take in part of the neighbours' states, so its weight at the Fermi level can be too high."], "structure": {"cell": {"a": 14.157, "b": 3.808, "c": 7.104, "beta": 113.92}, "sites": [["Ca", "4i", 0.157, 0, 0.0741], ["Ni", "4i", 0.0304, 0, 0.3566], ["Ni", "4i", 0.3194, 0, 0.5664], ["Ni", "4i", 0.4086, 0, 0.3385], ["Si", "4i", 0.1769, 0, 0.6397], ["Si", "4i", 0.482, 0, 0.8204]], "relaxed_in": "r²SCAN", "starting_structure": "a calculated one from the Alexandria database"}, "values": {"filled_shells": {"Ni 3d": {"electrons_per_atom": 8.9, "centre_eV": -2.25, "lower_mark_eV": -4.0, "upper_mark_eV": -1.0}, "Si 3p": {"electrons_per_atom": 3.3, "centre_eV": -3.68, "lower_mark_eV": -6.2, "upper_mark_eV": -1.0}}, "states_at_the_fermi_level_per_eV_per_atom": 0.59, "mean_states_per_eV_per_atom_in_ranges_from_the_fermi_level": {"−1.5 to 0 eV": 0.9, "−0.3 to 0 eV": 0.67, "0 to 0.3 eV": 0.55, "0 to 1.5 eV": 0.45}, "shares_at_the_fermi_level_percent": {"Ni 3d": 52, "Si 3p": 24, "Ca 3d": 12, "the rest": 12}, "states_at_the_fermi_level_per_eV_per_atom_of_its_element": {"Ca 3d": 0.43, "Ni 3d": 0.62, "Si 3p": 0.42}}, "ground_state": {"method": "r²SCAN", "program": "our DFT code", "energy_above_hull_meV_per_atom": 58, "magnetic_order": "none"}, "notes_on_the_results": {"notes": ["Within 1.5 eV of the Fermi level the density of states, per eV and atom and averaged over about 0.1 eV, is highest (2.30) at the lower end of that range. Within 1.5 eV of the Fermi level it is lowest (0.30) at the upper end of that range.", "The remaining notes are on the crystal's structure and ground state.", "The crystal lies 58 meV per atom above another structure of this formula, one from our own calculations in space group Imma."]}, "run_times": {"this_property": ["Our DFT code, r²SCAN single point with density of states, 2 runs (12 atoms, 600 k-points, 3,240-point k-mesh for the density of states): 80 to 87 s each on 16 vCPUs (Intel Xeon).", "Of these, the runs added for the analysis of the shells (methods run: r²SCAN) used 21 vCPU-minutes.", "Of these, the runs added for the analysis of the Fermi level (methods run: r²SCAN) used 23 vCPU-minutes.", "A calculation may also rest on runs that weren't added for it."]}}